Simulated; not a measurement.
{"material": "amorphous Si₇₅H₂₀C₅ at 2.280 g/cm³", "nominal_atomic_percent": {"C": 5.0, "H": 20.0, "Si": 75.0}, "how_its_cells_were_made": "Learned potentials (NEPs) cooled 6 melts of about 120 atoms (starting temperature 2000 to 2400 K) at 4.4 to 300 K/ps, at the stated density. Of several coolings of each, the amorphous one of lowest energy was annealed by the learned potential PET-MAD. The amorphous ones were 6 from NEP89. VASP, in r²SCAN+rVV10 without spin, then relaxed each glass's atoms at 0 K. Springs hindered gas molecules from forming while it was hot. The density is an input. So fast a quench leaves far more dangling bonds than a real film has, and the composition may really crystallise or unmix.", "caution": "Some of these results are doubtful; see the notes after them.", "remarks": ["Some of these results are doubtful; see the notes after them."], "cell": "Number 5 of 6. One cell's values scatter about the glass's.", "atoms_in_the_cell": {"C": 6, "H": 24, "Si": 90}, "structure": {"method": "A learned potential's quench, last relaxed in r²SCAN+rVV10 by our DFT code.", "cubic_cell_side_angstrom": 12.409, "positions_angstrom": {"C": [[11.39, 4.17, 6.81], [12.02, 3.51, 1.93], [6.96, 6.71, 5.17], [11.15, 0.51, 1.72], [0.05, 5.86, 9.0], [0.52, 6.5, 5.65]], "H": [[6.0, 10.14, 2.82], [4.91, 5.73, 0.97], [0.7, 6.39, 6.73], [9.09, 2.08, 4.96], [1.0, 5.77, 8.46], [2.17, 5.55, 1.78], [11.41, 3.64, 1.02], [6.91, 11.02, 9.94], [0.97, 4.65, 12.0], [1.15, 3.94, 5.14], [0.07, 5.11, 9.79], [11.54, 5.6, 12.04], [10.45, 11.62, 3.94], [0.05, 10.71, 4.22], [8.57, 4.54, 5.73], [10.48, 3.66, 6.48], [10.94, 8.07, 9.27], [6.46, 2.01, 5.37], [11.12, 12.28, 2.62], [2.23, 3.96, 2.89], [1.62, 8.39, 4.1], [0.49, 4.16, 1.79], [6.15, 8.88, 10.54], [12.35, 9.17, 6.04]], "Si": [[6.98, 1.52, 11.21], [1.14, 1.22, 4.25], [10.94, 5.55, 7.95], [8.75, 11.63, 6.33], [9.61, 12.2, 9.66], [8.76, 2.54, 12.29], [2.71, 10.97, 5.97], [9.52, 7.88, 12.09], [5.22, 2.24, 6.18], [4.75, 1.84, 11.44], [12.23, 2.41, 10.03], [0.86, 10.15, 0.55], [5.48, 5.03, 12.18], [5.09, 2.73, 2.96], [5.7, 9.9, 9.52], [4.01, 10.89, 10.83], [4.0, 1.79, 1.15], [3.36, 4.01, 3.86], [4.91, 11.42, 5.21], [10.03, 3.14, 10.4], [2.48, 10.57, 2.17], [8.93, 9.1, 3.11], [7.05, 7.77, 1.95], [9.9, 7.25, 6.77], [0.14, 8.08, 1.44], [11.69, 7.93, 5.5], [5.29, 9.47, 3.97], [4.14, 6.82, 9.58], [5.42, 6.32, 6.15], [7.79, 11.85, 11.01], [5.31, 0.9, 8.07], [11.04, 4.16, 3.41], [1.32, 9.13, 8.99], [12.26, 7.54, 9.76], [2.25, 9.45, 11.13], [8.4, 7.19, 10.19], [5.12, 8.36, 0.69], [1.42, 11.3, 4.08], [9.98, 10.57, 8.06], [2.31, 3.16, 7.64], [6.44, 11.58, 6.94], [11.66, 7.09, 11.96], [2.66, 8.86, 6.97], [8.65, 5.97, 5.28], [7.5, 4.32, 0.7], [11.01, 8.05, 3.29], [2.96, 0.53, 10.87], [3.64, 8.54, 2.48], [9.58, 9.89, 0.83], [8.63, 6.32, 1.14], [7.07, 4.51, 8.91], [0.03, 2.87, 7.69], [12.32, 10.97, 8.74], [9.82, 6.07, 3.15], [5.51, 0.46, 3.45], [4.25, 11.97, 1.71], [9.44, 1.4, 1.81], [3.94, 6.21, 4.32], [9.09, 2.88, 3.58], [7.05, 4.0, 2.95], [12.23, 1.1, 6.21], [0.18, 1.71, 2.05], [7.2, 8.55, 4.98], [9.26, 5.12, 9.45], [1.55, 3.43, 11.37], [5.37, 10.58, 0.27], [2.96, 2.44, 5.47], [3.86, 3.86, 10.88], [7.59, 11.0, 0.68], [11.38, 11.57, 0.34], [4.71, 8.05, 7.66], [1.85, 1.62, 0.37], [6.23, 6.22, 3.5], [9.21, 1.79, 8.61], [6.7, 9.31, 7.37], [8.74, 8.57, 8.31], [11.76, 0.06, 10.54], [9.91, 1.22, 6.47], [1.36, 12.21, 7.39], [7.69, 0.0, 2.54], [2.92, 1.09, 8.61], [6.25, 6.19, 10.34], [12.32, 4.75, 5.28], [3.33, 7.5, 11.75], [6.98, 2.21, 9.06], [5.54, 4.34, 7.22], [3.78, 4.65, 8.7], [9.02, 11.2, 4.06], [2.07, 7.4, 5.14], [2.2, 6.98, 1.41]]}}, "density": {"method": "It's an input.", "g_per_cm3": 2.28}, "pressure": {"method": "The static pressure at that density, in r²SCAN+rVV10 by our DFT code.", "known_error": "It was within 1.5 GPa of VASP's in 19 films. It depends on the quench, and isn't a prediction of a deposited film's stress.", "gpa": 3.2}, "thermal_conductivity": {"method": "Calculated by the harmonic theory of Allen and Feldman, in r²SCAN+rVV10 without spin, by our plane-wave PAW DFT code. That relaxed the cell's atoms again at its volume, to 0.003 eV/Å, and found its force constants by perturbation theory, at 500 eV and the k-point (¼, ¼, ¼). They were interpolated to 4×4×4 wavevectors. The long-ranged forces of the Born charges are left out in this cell, where the filled and empty levels at that k-point, which may be a defect's, lie within 0.5 eV, and the levels there are smeared by 0.05 eV. A mode's diffusivity sums its couplings to the others by the heat flux, and we gave that sum's delta function a Gaussian's standard deviation of 1.1 meV, which is four spacings of the lower half of the modes. The modes have Bose–Einstein statistics, and the structure is frozen at every temperature. Anharmonicity, the long free paths of sound waves, any electrons' heat and a film's interfaces are left out.", "known_error": "It failed its check, and can read far too low. For 17 films of silicon nitride, silicon and carbon at room temperature, it gave a median 0.7 of the measured value, and 0.4 to 1.0 for eight in ten. It told them apart no better than one constant does. Hydrogenated silicon came out at a third of the measured value, and a bulk diamond-like carbon at under a tenth. Three carbon films read 0.8 to 1.5 at room temperature, and 0.4 to 0.9 at 100 K.", "cautions": ["Some of these results are doubtful; see the notes after them."], "at_300_k_w_per_m_k": 0.641, "along_x_y_and_z_at_300_k_w_per_m_k": [0.691, 0.577, 0.656], "by_temperature_w_per_m_k": {"100 K": 0.393, "150 K": 0.509, "200 K": 0.575, "250 K": 0.616, "300 K": 0.641, "400 K": 0.67, "500 K": 0.685, "600 K": 0.693}, "notes_on_the_results": {"cautions": ["In this cell, halving or doubling the Gaussian changes the value at 100 K by 13%."]}}, "notes_on_the_results": {"caution": ["Some or all of this glass's cells have partly unmixed, into domains about as wide as a cell. So the values can depend on the cell's size, and needn't be a uniform glass's."], "remarks": ["The cells together hold free molecules, which a real film might lose: 5 CH4."]}, "run_times": ["r²SCAN+rVV10 relaxation, perturbation theory and Allen–Feldman sums in our DFT code (120 atoms): 1,751 s on 16 vCPUs (AMD EPYC)."]}